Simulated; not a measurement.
{"formula": "K2Cu2ThS4", "space_group": "C2/m", "property": "phonon spectrum", "method": {"name": "harmonic phonons by finite displacements in r²SCAN", "program": "The DFT code for the forces and phonopy 4.13 for the interpolation, with our own scripts for the force constants and sums", "known_error": "In our tests of r²SCAN on insulators without moments, the highest optical frequency at Γ, without any longitudinal shift, was typically 1.3% from the measured one (91 crystals) and the entropy at 298 K 1.2% (62), with nine in ten within about 6 and 4%, but one soft polar mode was 30% too low."}, "notes": ["The force constants are from frozen waves at 6 distinct wavevectors, on a superlattice that is at least 8 Å across.", "The LO–TO splitting is from Born charges and ε∞ found by perturbation theory with r²SCAN.", "On a superlattice under 10 Å across the displacements may be off by 5% or more, since it has few of the long waves on which they rest.", "The sums over the modes are given whether or not the crystal survives to each temperature, and leave out anharmonicity and thermal expansion.", "An instability between the calculated wavevectors could be missed, as could a weak one to a uniform strain.", "The Debye temperature is that of a Debye spectrum with the same mean frequency, and can lie far from the usual one, which rests on the sound waves.", "The dispersion's lines are in the reciprocal axes of the conventional cell, and run from Γ up to the wave that doubles the primitive cell. A point with * is interpolated, which is least sure for the lowest branches, and can make a real mode imaginary. At ζ = 0 the longitudinal modes have their shift for that direction. On a superlattice under 10 Å across, a low mode with * can be off by half or more, as one was in our test of HfVGe.", "Wavevectors q are in the reciprocal axes of the conventional cell.", "The vibrations are calculated without spin–orbit coupling, which can shift them with such heavy atoms.", "The remaining notes are on the crystal's structure and ground state.", "r²SCAN puts Cu's and Ag's filled d levels too high, so such a compound's gap is typically 0.6 to 1.1 eV too narrow, and can close."], "values": {"has_imaginary_modes": false, "highest_frequency_cm-1": 312, "optical_frequencies_at_gamma_cm-1": [73, 73, 73, 86, 91, 92, 99, 101, 116, 122, 135, 138, 171, 188, 201, 206, 206, 208, 229, 241, 254, 272, 275, 310], "frequencies_at_zone_boundary_cm-1": {"q = (0, 0, 1/2)": [22, 29, 61, 72, 73, 76, 84, 90, 90, 93, 103, 109, 121, 145, 146, 170, 190, 200, 207, 208, 210, 231, 236, 272, 273, 295, 310], "q = (1, 0, 1/2)": [41, 52, 54, 59, 69, 76, 90, 94, 96, 98, 106, 114, 116, 129, 141, 171, 189, 194, 214, 217, 228, 228, 240, 258, 273, 303, 307], "q = (1, 0, 0)": [42, 47, 56, 57, 76, 76, 90, 95, 99, 99, 104, 105, 117, 131, 135, 171, 185, 195, 215, 222, 227, 228, 245, 252, 281, 298, 307], "q = (1/2, 1/2, 1/2)": [68, 70, 85, 86, 88, 92, 94, 95, 97, 105, 117, 120, 126, 133, 134, 198, 203, 207, 215, 232, 239, 245, 252, 263, 266, 270, 308], "q = (1/2, 1/2, 0)": [68, 70, 86, 86, 91, 91, 95, 95, 99, 104, 117, 119, 120, 129, 140, 201, 206, 206, 215, 232, 232, 247, 249, 265, 265, 273, 309]}, "dispersion_cm-1": {"(ζ, 0, 0)": {"ζ = 0": [0, 0, 0, 73, 73, 73, 86, 91, 92, 101, 102, 116, 123, 136, 138, 171, 194, 201, 206, 208, 229, 236, 241, 254, 275, 308, 310], "ζ = 1/2*": [26, 26, 52, 67, 68, 75, 90, 91, 94, 100, 102, 114, 118, 132, 139, 171, 188, 197, 212, 214, 228, 233, 243, 253, 277, 302, 310], "ζ = 1": [42, 47, 56, 57, 76, 76, 90, 95, 99, 99, 104, 105, 117, 131, 135, 171, 185, 195, 215, 222, 227, 228, 245, 252, 281, 298, 307]}, "(0, ζ, 0)": {"ζ = 0": [0, 0, 0, 73, 73, 74, 86, 91, 92, 99, 101, 116, 122, 135, 138, 187, 188, 201, 206, 206, 229, 241, 254, 272, 275, 278, 310], "ζ = 1/2*": [68, 70, 85, 87, 91, 92, 94, 94, 100, 104, 116, 118, 123, 129, 140, 200, 206, 211, 212, 228, 239, 242, 251, 263, 269, 270, 309], "ζ = 1": [42, 47, 56, 57, 76, 76, 90, 95, 99, 99, 104, 105, 117, 131, 135, 171, 185, 195, 215, 222, 227, 228, 245, 252, 281, 298, 307]}, "(0, 0, ζ)": {"ζ = 0": [0, 0, 0, 73, 73, 75, 86, 91, 92, 99, 101, 116, 122, 138, 159, 171, 190, 201, 206, 208, 208, 229, 241, 268, 275, 292, 310], "ζ = 1/4*": [15, 20, 41, 72, 73, 75, 87, 91, 93, 93, 102, 112, 121, 142, 153, 170, 190, 201, 206, 207, 210, 230, 238, 269, 274, 294, 310], "ζ = 1/2": [22, 29, 61, 72, 73, 76, 84, 90, 90, 93, 103, 109, 121, 145, 146, 170, 190, 200, 207, 208, 210, 231, 236, 272, 273, 295, 310]}}, "density_of_states": {"bin_width_cm-1": 20, "percent_of_modes": [0, 1, 4, 9, 19, 13, 10, 1, 1, 5, 10, 8, 7, 6, 2, 4]}, "mean_frequency_cm-1": 159, "mean_frequency_by_element_cm-1": {"K": 113, "Cu": 103, "Th": 103, "S": 224}, "debye_temperature_of_the_mean_frequency_K": 305, "widest_gap_cm-1": 11, "branch_groups": [{"branches": 15, "range_cm-1": [0, 159], "kinetic_energy_percent": {"K": 39, "Cu": 35, "Th": 17}}, {"branches": 12, "range_cm-1": [170, 312], "kinetic_energy_percent": {"S": 90}}], "zero_point_energy_meV_per_atom": 29.5, "vibrational_free_energy_meV_per_atom": {"50 K": 29, "100 K": 24, "200 K": 3, "298 K": -28, "600 K": -169, "1000 K": -415}, "vibrational_entropy_J_per_K_mol_atoms": {"50 K": 4.4, "100 K": 13.0, "200 K": 26.5, "298 K": 35.6, "600 K": 52.5, "1000 K": 65.2}, "isochoric_heat_capacity_J_per_K_mol_atoms": {"50 K": 8.4, "100 K": 16.4, "200 K": 22.0, "298 K": 23.5, "600 K": 24.6, "1000 K": 24.8}, "isochoric_specific_heat_at_298_K_J_per_g_K": 0.374, "mean_on_site_force_constant_N_per_m": {"K": 31, "Cu": 47, "Th": 198, "S": 101}, "rms_displacement_along_one_axis_at_298_K_Å": {"K": 0.135, "Cu": 0.129, "Th": 0.084, "S": 0.1}, "rms_displacement_along_one_axis_at_0_K_Å": {"K": 0.064, "Cu": 0.055, "Th": 0.031, "S": 0.053}, "rms_displacement_by_axis_at_298_K_Å": {"K": {"a": 0.137, "b": 0.138, "c": 0.136}, "Cu": {"a": 0.118, "b": 0.136, "c": 0.134}, "Th": {"a": 0.083, "b": 0.077, "c": 0.091}, "S": {"a": 0.098, "b": 0.098, "c": 0.104}}}, "structure": {"cell": {"a": 14.533, "b": 4.013, "c": 7.617, "beta": 110.18}, "sites": [["K", "4i", 0.1378, 0, 0.566], ["Cu", "4i", 0.3185, 0, 0.012], ["Th", "2a", 0, 0, 0], ["S", "4i", 0.2028, 0, 0.1728], ["S", "4i", 0.4767, 0, 0.2376]], "relaxed_in": "r²SCAN", "starting_structure": "a measured one from the Crystallography Open Database"}, "ground_state": {"method": "r²SCAN", "program": "dft", "energy_above_hull_meV_per_atom": 1, "magnetic_order": "none"}, "notes_on_the_results": {"notes": ["The optical frequencies at Γ are without the shift of the longitudinal modes, which takes none above the highest.", "The zone's boundary is listed only where a wave doubles the cell. The softest mode there has 46% of its kinetic energy on Th, 25% on Cu and 21% on S, and moves the atoms mostly along b."]}, "run_times": {"this_property": ["r²SCAN single point, 23 runs (9 atoms, 128 k-points): 19 to 35 s each on 4 vCPUs, summing to 11 min.", "r²SCAN single point, 63 runs (18 atoms, 64 k-points): 11 to 22 s each on 16 vCPUs (AMD EPYC), summing to 17 min.", "r²SCAN DFPT permittivity and Born charges with their ground state (9 atoms, 108 k-points, further k-points of its own for the field's response): 34 s on 16 vCPUs (AMD EPYC).", "phonopy, phonon spectrum and thermal properties from given force constants (9 atoms): 4 s on 4 vCPUs (Intel Xeon).", "phonopy, phonon density of states from given force constants (9 atoms): 3 s on 4 vCPUs (Intel Xeon).", "phonopy, phonon dispersion from given force constants (9 atoms): 1 s on 4 vCPUs (Intel Xeon).", "Together these used 5.4 vCPU-hours."]}}